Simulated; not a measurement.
{"formula": "Sr4BiI5", "space_group": "C2/m", "property": "point defect", "of": {"defect": "Yb on Sr's site", "site": ["Sr", "4i", 0.1651, 0, 0.1063]}, "method": {"name": "r²SCAN+rVV10 supercell at one k-point, searched from several starting structures in PBEsol, corrected for its size, and set against HSE06's band edges", "program": "VASP 6.6.1, with our DFT code for the band edges and the permittivity, and pydefect 0.10.1 for the correction", "known_error": "Levels of a 4f shell weren't checked against measurement, but in r²SCAN Eu's lay 1.1 and 2.9 eV nearer the valence band, in two crystals, than an empirical model of spectra puts them; formation energies were 0.5 eV off for Schottky and Frenkel pairs, nearly all in halides, and a like calculation of neutral oxygen vacancies was 0.8 eV off."}, "notes": ["Charges from +2 to −2 were calculated, in a supercell of 50 atoms whose images lie 12.5 Å apart. There, at one mean-value k-point, away from Γ, VASP relaxed 16 defect structures with PBEsol, and then, with r²SCAN+rVV10, the best at each charge that the defect held. A relaxation stops, often at its first step in the second functional, once it is predicted to gain under 4 meV more in the first or 8 meV in the second, and that gain is counted. One that runs out of steps may have up to 50 meV left. The size correction (after Kumagai and Oba) uses a static permittivity of 6.2 to 8.0 by axis. Of two sites it is on the one that is lowest at a charge of 0, by 0.00 eV in PBEsol. Its other charges were started only there, and on another site its levels may differ.", "An electron that might trap itself beside it wasn't sought. Only the nearest neighbours are listed, so longer bonds may be left out.", "The remaining notes are on the crystal's structure and ground state.", "Without spin–orbit coupling, the gap in r²SCAN+rVV10 of a compound of Pb, Bi or Po can be far wider than the real one, as it is in PbTe and Bi₂Te₃.", "With spin–orbit coupling a gap in r²SCAN+rVV10 is usually too narrow, so it needn't be nearer the real one than the gap without."], "caution": "Some of these results are doubtful; see the notes after them.", "structure": {"cell": {"a": 20.584, "b": 4.78, "c": 9.294, "beta": 106.03}, "sites": [["Sr", "4i", 0.1651, 0, 0.1063], ["Sr", "4i", 0.4955, 0, 0.7559], ["Bi", "2a", 0, 0, 0], ["I", "2c", 0, 0, 0.5], ["I", "4i", 0.3322, 0, 0.1509], ["I", "4i", 0.3278, 0, 0.6485]], "relaxed_in": "r²SCAN+rVV10", "starting_structure": "a calculated one from the Open Quantum Materials Database"}, "values": {"stable_charges": null, "transition_levels": null, "formation_energy_with_fermi_level_at_valence_band_top_eV": null, "formation_energy_with_fermi_level_in_mid_gap_eV": null}, "ground_state": {"method": "r²SCAN+rVV10", "program": "our DFT code", "energy_above_hull_meV_per_atom": 7, "magnetic_order": "none"}, "notes_on_the_results": {"notes": ["The band edges are HSE06's, by our DFT code, 2.0 eV apart. Aligned by the mean electrostatic potential, HSE06's valence-band top lies 0.19 eV below r²SCAN+rVV10's, and its conduction-band bottom 0.18 eV above r²SCAN+rVV10's, whose gap is 1.61 eV with the supercell's settings. These values leave out spin–orbit coupling, which narrows the ground state's gap by 0.28 eV. Unless it is said below, a deep level stays put while those edges move, so its depth changes by that edge's shift.", "The defect's levels aren't settled, since at a charge of +2 and −2 a run didn't finish or didn't settle.", "The study goes on without counting those runs of the defect, so none of the numbers below is settled. That leaves no calculated state at a charge of +2 and −2, though one there may be stable. It may lie far lower, so any formation energy below may be far too high, and any charge beyond those that were calculated is a guess. As the Fermi level rises through the gap, the defect's charge goes from +1 to 0. (+1/0) lies 1.40 eV above the valence-band top and 0.58 eV below the conduction-band bottom: its hole traps itself on a single Yb (one with 1 Bi and 5 I neighbours). That comes from the closed shell's own orbital, counted from the band edge, which avoids the self-interaction that spreads such a carrier. This level moves with that edge, so HSE06's shift is no part of its depth.", "At a charge of 0, it has 5 I at 3.12 to 3.28 Å and 1 Bi at 3.13 Å, where Sr had 1 Bi at 3.27 Å and 5 I at 3.28 to 3.39 Å. At a charge of +1 the defect has the trapped hole. 100% of its orbital is on one Yb. The Yb's 5 bonds to I, of 3.12 to 3.28 Å, shorten by between 0.00 and 0.03 Å, and its bond to Bi, of 3.13 Å, shortens by 0.06 Å.", "Formation energy, not settled: −0.15 eV with the Fermi level in mid-gap (−1.14 eV at the valence-band top and 0.26 eV at the conduction-band bottom), under the conditions of growth that favour the defect most, with chemical potentials, counted from the elements at 0 K, of −0.16 eV for Yb and −0.56 eV for Sr, in equilibrium with solid SrI₂ from the Materials Project, solid Sr₃BiI₃ from Alexandria, solid Yb₄Bi₃ from the Materials Project and solid Yb₅Bi₃ from the Materials Project. Where the energy is below zero, the defect would form until it had moved the Fermi level. These energies put the crystal 7 meV per atom above its competing phases of other formulas, which is within the functional's error, so it is taken as level with them, which narrows the chemical potentials' range or fixes them.", "At a charge of +1 the defect can capture an electron from the conduction-band bottom, which frees 0.58 eV. Its luminescence isn't settled, since its levels aren't, so these numbers are only for information. The atoms then move, by 1.9 amu^½ Å in mass-weighted distance, and give 0.21 eV to phonons, so the emission peaks at 0.37 eV. Of that relaxation, 0.15 eV is the correction for the cell's size, mostly for the ions' polarisation beyond it. The motion and its forces are only those within the cell. They relax too little within the cell for the phonons' energy to be told from noise, but by a classical estimate the band is 0.25 eV wide at half its height at 300 K. As it came, that energy is 15 meV, for a Huang–Rhys factor of 14.3, which is only for information. The two states' parabolas cross 0.16 eV up, which is the classical barrier to capture without light. Any error in HSE06's gap passes into these energies.", "At a charge of +2, 0 and −2 at least one starting structure didn't settle, or rearranged the whole cell, and is left out. Where Yb has a partly filled d or f shell, its levels are less sure, since r²SCAN misplaces such a shell. Spin–orbit coupling is left out, though it is strong in the f shell of Yb."]}, "run_times": {"this_property": ["Our DFT code, r²SCAN single point, 2 runs (10 atoms): 7 s (24 k-points) and 32 s (96 k-points) on 4 vCPUs.", "Our DFT code, r²SCAN single point with band energies (10 atoms, 24 k-points, bands at 74 k-points): 14 s on 16 vCPUs (Intel Xeon).", "Our DFT code, r²SCAN single point with band energies, 2 runs (10 atoms): 13 s (48 k-points, bands at 4 k-points) and 30 s (24 k-points, bands at 37 k-points) on 4 vCPUs (Intel Xeon).", "Our DFT code, HSE06 single point with band energies (10 atoms, 30 k-points, bands at 2 k-points): 2.5 min on 16 vCPUs (Intel Xeon).", "Our DFT code, r²SCAN DFPT Γ-point phonons, permittivity and Born charges with their ground state (10 atoms, 36 k-points, further k-points of its own for the field's response): 2.2 min on 16 vCPUs (Intel Xeon).", "pydefect, finite-size charge corrections, 17 runs: 2 to 3 s each on 4 vCPUs, summing to 41 s.", "Its runs, timed or not, include those on the perfect crystal, and any on an element, but not those behind its hull of competing phases."]}}